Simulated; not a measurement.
{"material": "BaSnO₃/BaSn₀.₇₅Ti₀.₂₅O₃ on BaSnO₃(001)", "family": "junctions of perovskite oxides", "design": {"substrate": "BaSnO3", "face": "001", "first": "BaSnO3", "second": "BaSn0.75Ti0.25O3"}, "junction": "BaSnO₃/BaSn₀.₇₅Ti₀.₂₅O₃ on BaSnO₃(001)", "structure": "perovskite", "substrate": "BaSnO₃", "face": "(001)", "method": {"program": "dft", "version": "0.2.0 for most permittivities and relaxations of superlattices", "settings": "PAW at 520 eV. Each layer is relaxed in r²SCAN as a strained bulk crystal. Its band edges are those of a dielectric-dependent hybrid, which is PBE0 with its share of exact exchange set once to the inverse of the layer's electronic permittivity in r²SCAN. r²SCAN adds the shifts from a finer k-mesh and from spin–orbit coupling. The potentials at the atoms of an r²SCAN superlattice line up the two layers, whose middles are held while the interfaces relax, and the barriers are the mean of its two interfaces'."}, "check_against_measurements": {"summary": "The barrier for holes was compared with five measured junctions (Schafranek et al., 2011; Treske et al., 2015; Baniecki et al., 2017; Kim et al., 2019; Hoffmann et al., 2026), which are too few for a verdict. Two of the five are photoemission values that their authors think 0.3 and 0.4 eV too small, and two more junctions were left out since laboratories disagree. Its mean error was 0.58 eV in a value, more than the measured values' mean size of 0.34 eV, and 0.43 eV in a change between two junctions, which beats predicting no change (0.73 eV) only through one of the five. Two barriers calculated as 1.1 eV were measured as 0.16 and 0.30 eV, and one calculated as −0.54 eV as 0.15 eV. HSE06, which hadn't been chosen beforehand, did better on the same five, with 0.37 eV in a value and 0.16 eV in a change. The barrier for electrons did worse than predicting no change, with a mean error of 1.2 eV on six junctions, whose values were derived from valence offsets and gaps, or from tunnelling fits that their authors call underestimates (Kim et al., 2017 and 2019; Cho et al., 2021). Alloys and the gaps are unchecked.", "properties": {"barrier for holes": {"bar": "missed, with too few cases, an error in a change of 0.43 eV, against a bar of 0.35 and 0.73 for predicting no change, and an error in a value of 0.58 eV, against a bar of 0.17", "least_change_taken_as_resolved": "0.75 eV"}}, "failed": {"barrier for electrons": "an error in a change of 0.83 eV, against a bar of 0.13 and 0.27 for predicting no change"}}, "warnings": "An alloy is one small ordered cell, the interfaces are undoped, and the atoms don't vibrate. Whether a layer could be grown, or would relax its strain, separate or take another structure, is untested. Each bulk layer keeps a centre of inversion, so a ferroelectric is calculated unpolarised. The superlattice's free planes can polarise. In five junctions with a titanate, barring their moves in the plane changed the r²SCAN line-up by up to 0.05 eV. Relaxed in the DFT code's r²SCAN, eleven alloys' lattice constants lay from 0.1% below to 0.8% above the interpolated ones, so an alloy's strains can be out by that much. Two B cations in equal amounts are in rock-salt order, whose gap may be far from a random alloy's. The layers share an AO plane at one interface and a BO₂ plane at the other, and the barriers are the mean of the two. Those planes leave no charge even where the cations' valences differ, so any electron gas is left out.", "definitions": "The barrier for electrons is the second layer's conduction edge less the first's, and that for holes is the first's valence edge less the second's. Of the four methods, the last is the result, and the only one that the check against measurements speaks of. The substrate only sets the lattice in the plane. Strain is positive under tension, against a lattice that in an alloy is interpolated linearly between calculated ones.", "barriers_from_the_first_layer_into_the_second_eV": {"r²SCAN": {"electrons": 1.315, "holes": -0.071}, "HSE06": {"electrons": 1.347, "holes": -0.104}, "dielectric-dependent hybrid": {"electrons": 1.323, "holes": -0.182}, "that hybrid with spin–orbit coupling": {"electrons": 1.322, "holes": -0.181}}, "calculated_alignment": "staggered (type II)", "layers": [{"material": "BaSnO₃", "is_an_ordered_model_of_an_alloy": false, "strains_along_the_cell_vectors_in_the_plane_percent": [0.0, 0.0], "principal_strains_in_the_plane_percent": [0.0, 0.0], "strain_along_the_growth_percent": 0.01, "mean_bonds_A": {"Sn–O": 2.066}, "mean_B_O_B_angles_degrees": {"in the plane": 180.0, "across the plane": 180.0}, "electronic_permittivity_r2scan": 4.35, "share_of_exact_exchange": 0.23, "orbitals_of_the_edges_r2scan": {"valence": {"O 2p": 1.0}, "conduction": {"O 2s": 0.264, "Sn 5s": 0.685, "Ba 5s": 0.006, "Ba 6s": 0.045}}, "gap_eV": {"r²SCAN": 1.566, "HSE06": 2.514, "dielectric-dependent hybrid": 3.029, "that hybrid with spin–orbit coupling": 3.031}, "structure_before_relaxing_A": {"symbols": ["O", "O", "O", "O", "O", "O", "O", "O", "O", "O", "O", "O", "Sn", "Sn", "Sn", "Sn", "Ba", "Ba", "Ba", "Ba"], "cell": [[5.842, 0.0, 0.0], [0.0, 5.842, 0.0], [0.0, 0.0, 8.262]], "positions": [[1.31445, 1.60655, -0.206546], [4.23545, 1.31445, 0.206546], [1.60655, 4.52755, -0.206546], [4.52755, 4.23545, 0.206546], [0.292106, 0.0, 2.0655], [2.628894, 2.921, 2.0655], [1.31445, 1.60655, 4.337546], [4.23545, 1.31445, 3.924454], [1.60655, 4.52755, 4.337546], [4.52755, 4.23545, 3.924454], [-0.292106, 0.0, 6.1965], [3.213106, 2.921, 6.1965], [0.0, 0.0, 0.0], [2.921, 2.921, 0.0], [0.0, 0.0, 4.131], [2.921, 2.921, 4.131], [2.921, 0.0, 2.0655], [0.0, 2.921, 2.0655], [2.921, 0.0, 6.1965], [0.0, 2.921, 6.1965]]}, "structure_after_relaxing_A": {"symbols": ["O", "O", "O", "O", "O", "O", "O", "O", "O", "O", "O", "O", "Sn", "Sn", "Sn", "Sn", "Ba", "Ba", "Ba", "Ba"], "cell": [[5.842, 0.0, 0.0], [0.0, 5.842, 0.0], [0.0, 0.0, 8.262715]], "positions": [[1.460458, 1.460565, 8.26254], [4.381458, 1.460435, 0.000175], [1.460542, 4.381565, 8.26254], [4.381542, 4.381435, 0.000175], [0.000294, 3.1e-05, 2.065679], [2.920706, 2.921031, 2.065679], [1.460458, 1.460565, 4.131533], [4.381458, 1.460435, 4.131183], [1.460542, 4.381565, 4.131533], [4.381542, 4.381435, 4.131183], [5.841706, -3.1e-05, 6.197037], [2.921294, 2.920969, 6.197037], [0.0, 0.0, 0.0], [2.921, 2.921, 0.0], [0.0, 0.0, 4.131358], [2.921, 2.921, 4.131358], [2.921014, 0.000143, 2.065679], [-1.4e-05, 2.921143, 2.065679], [2.920986, -0.000143, 6.197037], [1.4e-05, 2.920857, 6.197037]]}}, {"material": "BaSn₀.₇₅Ti₀.₂₅O₃", "is_an_ordered_model_of_an_alloy": true, "strains_along_the_cell_vectors_in_the_plane_percent": [0.83, 0.83], "principal_strains_in_the_plane_percent": [0.83, 0.83], "strain_along_the_growth_percent": -0.54, "mean_bonds_A": {"Sn–O": 2.074, "Ti–O": 2.004}, "mean_B_O_B_angles_degrees": {"in the plane": 180.0, "across the plane": 180.0}, "electronic_permittivity_r2scan": 4.6, "share_of_exact_exchange": 0.217, "orbitals_of_the_edges_r2scan": {"valence": {"O 2p": 0.999}, "conduction": {"O 2s": 0.209, "O 2p": 0.167, "Sn 5s": 0.532, "Ti 4s": 0.024, "Ti 3d": 0.011, "Ba 5s": 0.008, "Ba 6s": 0.045}}, "gap_eV": {"r²SCAN": 2.81, "HSE06": 3.756, "dielectric-dependent hybrid": 4.17, "that hybrid with spin–orbit coupling": 4.171}, "structure_before_relaxing_A": {"symbols": ["O", "O", "O", "O", "O", "O", "O", "O", "O", "O", "O", "O", "Sn", "Sn", "Sn", "Ti", "Ba", "Ba", "Ba", "Ba"], "cell": [[5.842, 0.0, 0.0], [0.0, 5.842, 0.0], [0.0, 0.0, 8.153538]], "positions": [[1.31445, 1.60655, -0.203837], [4.23545, 1.31445, 0.203837], [1.60655, 4.52755, -0.203837], [4.52755, 4.23545, 0.203837], [0.292102, 0.0, 2.038385], [2.628898, 2.921, 2.038385], [1.31445, 1.60655, 4.280607], [4.23545, 1.31445, 3.872932], [1.60655, 4.52755, 4.280607], [4.52755, 4.23545, 3.872932], [-0.292102, 0.0, 6.115154], [3.213102, 2.921, 6.115154], [0.0, 0.0, 0.0], [2.921, 2.921, 0.0], [0.0, 0.0, 4.076769], [2.921, 2.921, 4.076769], [2.921, 0.0, 2.038385], [0.0, 2.921, 2.038385], [2.921, 0.0, 6.115154], [0.0, 2.921, 6.115154]]}, "structure_after_relaxing_A": {"symbols": ["O", "O", "O", "O", "O", "O", "O", "O", "O", "O", "O", "O", "Sn", "Sn", "Sn", "Ti", "Ba", "Ba", "Ba", "Ba"], "cell": [[5.842, 0.0, 0.0], [0.0, 5.842, 0.0], [-1e-05, -1.8e-05, 8.149476]], "positions": [[1.461604, 1.461652, 8.149361], [4.380319, 1.461599, 4.3e-05], [1.461671, 4.380383, 8.149433], [4.380385, 4.38033, 0.000115], [0.000161, 0.000106, 2.044422], [2.920876, 2.920932, 2.098191], [1.494357, 1.494388, 4.074838], [4.347598, 1.494356, 4.074694], [1.494391, 4.347626, 4.074782], [4.347633, 4.347594, 4.074638], [5.841829, -0.000124, 6.105054], [2.921113, 2.92105, 6.051284], [0.0, -0.0, 0.0], [2.921, 2.921, 0.0], [-5e-06, -9e-06, 4.074738], [2.920995, 2.920991, 4.074738], [2.921009, -3.4e-05, 2.066199], [-1e-05, 2.92101, 2.06618], [2.92098, 1.6e-05, 6.083277], [-0.0, 2.920972, 6.083296]]}}], "superlattice": {"thicknesses_A": {"BaSn₀.₇₅Ti₀.₂₅O₃": 22.4, "BaSnO₃": 26.9}, "atoms_held": [1, 3, 6, 8, 11, 14, 17, 20, 23, 26, 29, 31, 34, 36, 39, 42, 45, 48, 51, 53, 56, 59, 63, 66, 70, 73, 76, 79, 82, 85, 89, 92, 95, 98, 102, 105, 108, 111, 115, 118], "structure_before_relaxing_A": {"symbols": ["O", "O", "O", "O", "O", "O", "O", "O", "O", "O", "O", "O", "O", "O", "O", "O", "O", "O", "O", "O", "O", "O", "O", "O", "O", "O", "O", "O", "O", "O", "O", "O", "O", "Sn", "Sn", "Sn", "Sn", "Sn", "Sn", "Sn", "Sn", "Ti", "Ti", "Ti", "Ba", "Ba", "Ba", "Ba", "Ba", "Ba", "Ba", "Ba", "Ba", "Ba", "Ba", "O", "O", "O", "O", "O", "O", "O", "O", "O", "O", "O", "O", "O", "O", "O", "O", "O", "O", "O", "O", "O", "O", "O", "O", "O", "O", "O", "O", "O", "O", "O", "O", "O", "O", "O", "O", "O", "O", "O", "Sn", "Sn", "Sn", "Sn", "Sn", "Sn", "Sn", "Sn", "Sn", "Sn", "Sn", "Sn", "Sn", "Ba", "Ba", "Ba", "Ba", "Ba", "Ba", "Ba", "Ba", "Ba", "Ba", "Ba", "Ba", "Ba"], "cell": [[5.842, 0.0, 0.0], [0.0, 5.842, 0.0], [-2.8e-05, -5e-05, 49.264883]], "positions": [[1.461587, 1.46162, 49.264768], [1.461604, 1.461652, 8.149361], [1.461594, 1.461634, 16.298837], [4.380309, 1.461581, 8.149519], [4.380299, 1.461563, 16.298995], [1.461654, 4.380351, 49.26484], [1.461671, 4.380383, 8.149433], [1.461661, 4.380365, 16.298909], [4.380375, 4.380312, 8.149591], [4.380365, 4.380294, 16.299067], [0.000161, 0.000106, 2.044422], [0.000151, 8.8e-05, 10.193898], [0.000141, 7e-05, 18.343374], [2.920876, 2.920932, 2.098191], [2.920866, 2.920914, 10.247667], [2.920856, 2.920896, 18.397143], [1.494357, 1.494388, 4.074838], [1.494347, 1.49437, 12.224314], [1.494337, 1.494352, 20.37379], [4.347598, 1.494356, 4.074694], [4.347588, 1.494338, 12.22417], [4.347578, 1.49432, 20.373646], [1.494391, 4.347626, 4.074782], [1.494381, 4.347608, 12.224258], [1.494371, 4.34759, 20.373734], [4.347633, 4.347594, 4.074638], [4.347623, 4.347576, 12.224114], [4.347613, 4.347558, 20.37359], [5.841829, 5.841876, 6.105054], [5.841819, 5.841858, 14.25453], [2.921113, 2.92105, 6.051284], [2.921103, 2.921032, 14.20076], [2.921093, 2.921014, 22.350236], [0.0, -0.0, 0.0], [5.84199, 5.841982, 8.149476], [5.84198, 5.841964, 16.298952], [2.92099, 2.920982, 8.149476], [2.92098, 2.920964, 16.298952], [5.841995, 5.841991, 4.074738], [5.841985, 5.841973, 12.224214], [5.841975, 5.841955, 20.37369], [2.920995, 2.920991, 4.074738], [2.920985, 2.920973, 12.224214], [2.920975, 2.920955, 20.37369], [2.921009, 5.841966, 2.066199], [2.920999, 5.841948, 10.215675], [2.920989, 5.84193, 18.365151], [5.84199, 2.92101, 2.06618], [5.84198, 2.920992, 10.215656], [5.84197, 2.920974, 18.365132], [2.92098, 1.6e-05, 6.083277], [2.92097, -2e-06, 14.232753], [0.0, 2.920972, 6.083296], [5.84199, 2.920954, 14.232772], [5.84198, 2.920936, 22.382248], [1.46043, 1.460515, 24.476562], [1.46043, 1.460515, 32.739277], [1.46043, 1.460515, 41.001992], [4.38143, 1.460385, 24.476912], [4.38143, 1.460385, 32.739627], [4.38143, 1.460385, 41.002342], [4.381458, 1.460435, 0.000175], [1.460514, 4.381516, 24.476562], [1.460514, 4.381516, 32.739277], [1.460514, 4.381516, 41.001992], [4.381514, 4.381385, 24.476912], [4.381514, 4.381385, 32.739627], [4.381514, 4.381385, 41.002342], [4.381542, 4.381435, 0.000175], [0.000266, -1.8e-05, 26.542416], [0.000266, -1.8e-05, 34.805131], [0.000266, -1.8e-05, 43.067846], [2.920678, 2.920982, 26.542416], [2.920678, 2.920982, 34.805131], [2.920678, 2.920982, 43.067846], [1.46043, 1.460515, 28.60827], [1.46043, 1.460515, 36.870985], [1.46043, 1.460515, 45.1337], [4.38143, 1.460385, 28.60792], [4.38143, 1.460385, 36.870635], [4.38143, 1.460385, 45.13335], [1.460514, 4.381516, 28.60827], [1.460514, 4.381516, 36.870985], [1.460514, 4.381516, 45.1337], [4.381514, 4.381385, 28.60792], [4.381514, 4.381385, 36.870635], [4.381514, 4.381385, 45.13335], [5.841678, 5.841919, 22.411059], [5.841678, 5.841919, 30.673774], [5.841678, 5.84192, 38.936489], [5.841678, 5.841919, 47.199204], [2.921266, 2.92092, 30.673774], [2.921266, 2.92092, 38.936489], [2.921266, 2.92092, 47.199204], [5.841972, 5.84195, 24.476737], [5.841973, 5.84195, 32.739452], [5.841972, 5.84195, 41.002167], [2.920972, 2.92095, 24.476737], [2.920972, 2.92095, 32.739452], [2.920972, 2.92095, 41.002167], [2.921, 2.921, -0.0], [5.841972, 5.84195, 28.608095], [5.841972, 5.84195, 36.87081], [5.841973, 5.84195, 45.133525], [2.920972, 2.92095, 28.608095], [2.920972, 2.92095, 36.87081], [2.920972, 2.92095, 45.133525], [2.920986, 9.4e-05, 26.542416], [2.920986, 9.4e-05, 34.805131], [2.920986, 9.4e-05, 43.067846], [5.841959, 2.921093, 26.542416], [5.841959, 2.921093, 34.805131], [5.841959, 2.921093, 43.067846], [2.920958, 5.841808, 22.411059], [2.920959, 5.841808, 30.673774], [2.920958, 5.841808, 38.936489], [2.920959, 5.841808, 47.199204], [-1.4e-05, 2.920808, 30.673774], [-1.4e-05, 2.920808, 38.936489], [-1.4e-05, 2.920807, 47.199204]]}, "structure_after_relaxing_A": {"symbols": ["O", "O", "O", "O", "O", "O", "O", "O", "O", "O", "O", "O", "O", "O", "O", "O", "O", "O", "O", "O", "O", "O", "O", "O", "O", "O", "O", "O", "O", "O", "O", "O", "O", "Sn", "Sn", "Sn", "Sn", "Sn", "Sn", "Sn", "Sn", "Ti", "Ti", "Ti", "Ba", "Ba", "Ba", "Ba", "Ba", "Ba", "Ba", "Ba", "Ba", "Ba", "Ba", "O", "O", "O", "O", "O", "O", "O", "O", "O", "O", "O", "O", "O", "O", "O", "O", "O", "O", "O", "O", "O", "O", "O", "O", "O", "O", "O", "O", "O", "O", "O", "O", "O", "O", "O", "O", "O", "O", "O", "Sn", "Sn", "Sn", "Sn", "Sn", "Sn", "Sn", "Sn", "Sn", "Sn", "Sn", "Sn", "Sn", "Ba", "Ba", "Ba", "Ba", "Ba", "Ba", "Ba", "Ba", "Ba", "Ba", "Ba", "Ba", "Ba"], "cell": [[5.842, 0.0, 0.0], [0.0, 5.842, 0.0], [-2.8e-05, -5e-05, 49.264883]], "positions": [[1.461475, 1.460997, 49.265889], [1.461604, 1.461652, 8.149361], [1.461646, 1.461603, 16.302793], [4.380309, 1.461581, 8.149519], [4.380359, 1.461563, 16.302967], [1.461542, 4.380974, 49.265961], [1.461671, 4.380383, 8.149433], [1.461713, 4.380396, 16.302865], [4.380375, 4.380312, 8.149591], [4.380425, 4.380293, 16.303039], [0.000508, 0.000106, 2.039428], [0.000151, 8.8e-05, 10.193898], [0.000172, 7e-05, 18.351414], [2.921223, 2.920932, 2.102075], [2.920866, 2.920914, 10.247667], [2.920906, 2.920896, 18.403576], [1.494727, 1.494578, 4.074944], [1.494347, 1.49437, 12.224314], [1.494505, 1.494354, 20.383512], [4.347594, 1.494538, 4.074838], [4.347588, 1.494338, 12.22417], [4.347543, 1.494337, 20.383373], [1.494761, 4.347436, 4.074888], [1.494381, 4.347608, 12.224258], [1.494539, 4.347588, 20.383456], [4.347629, 4.347412, 4.074782], [4.347623, 4.347576, 12.224114], [4.347578, 4.347541, 20.383317], [5.84196, 5.841876, 6.103772], [5.841819, 5.841858, 14.25453], [2.921155, 2.92105, 6.051851], [2.921103, 2.921032, 14.20076], [2.921122, 2.921014, 22.358445], [0.000391, 0.0, -0.014699], [5.84199, 5.841982, 8.149476], [5.84202, 5.841964, 16.303483], [2.92099, 2.920982, 8.149476], [2.921021, 2.920964, 16.302417], [5.842166, 5.841991, 4.071355], [5.841985, 5.841973, 12.224214], [5.842062, 5.841955, 20.386118], [2.921143, 2.920991, 4.07745], [2.920985, 2.920973, 12.224214], [2.921056, 2.920955, 20.380657], [2.921198, 5.841966, 2.066653], [2.920999, 5.841948, 10.215675], [2.921042, 5.84193, 18.372509], [5.842222, 2.92101, 2.066671], [5.84198, 2.920992, 10.215656], [5.842097, 2.920974, 18.37249], [2.921085, 1.6e-05, 6.083183], [2.92097, -2e-06, 14.232753], [7.5e-05, 2.920972, 6.083184], [5.84199, 2.920954, 14.232772], [5.84201, 2.920936, 22.395018], [1.461158, 1.46105, 24.461799], [1.46043, 1.460515, 32.739277], [1.460531, 1.460518, 41.002073], [4.380785, 1.460939, 24.462054], [4.38143, 1.460385, 32.739627], [4.381526, 1.460387, 41.002405], [4.381414, 1.461003, 0.001255], [1.461242, 4.380981, 24.461799], [1.460514, 4.381516, 32.739277], [1.460615, 4.381513, 41.002073], [4.380869, 4.380831, 24.462054], [4.381514, 4.381385, 32.739627], [4.38161, 4.381383, 41.002405], [4.381498, 4.380867, 0.001255], [0.000205, -1.8e-05, 26.537799], [0.000266, -1.8e-05, 34.805131], [0.000379, -1.8e-05, 43.066658], [2.920739, 2.920982, 26.528907], [2.920678, 2.920982, 34.805131], [2.920948, 2.920982, 43.068955], [1.460297, 1.460421, 28.602147], [1.46043, 1.460515, 36.870985], [1.460577, 1.460413, 45.134023], [4.381545, 1.460277, 28.601779], [4.38143, 1.460385, 36.870635], [4.381798, 1.460269, 45.13372], [1.460381, 4.38161, 28.602147], [1.460514, 4.381516, 36.870985], [1.460661, 4.381618, 45.134023], [4.381629, 4.381493, 28.601779], [4.381514, 4.381385, 36.870635], [4.381882, 4.381501, 45.13372], [5.841865, 5.841919, 22.421382], [5.841689, 5.841919, 30.671758], [5.841678, 5.84192, 38.936489], [5.842205, 5.841919, 47.194109], [2.921209, 2.92092, 30.670049], [2.921266, 2.92092, 38.936489], [2.921599, 2.92092, 47.203459], [5.842031, 5.84195, 24.477722], [5.841973, 5.84195, 32.739452], [5.842051, 5.84195, 41.001552], [2.921004, 2.92095, 24.451797], [2.920972, 2.92095, 32.739452], [2.921071, 2.92095, 41.002911], [2.921405, 2.921, 0.011693], [5.841979, 5.84195, 28.605479], [5.841972, 5.84195, 36.87081], [5.842216, 5.84195, 45.130162], [2.920981, 2.92095, 28.59962], [2.920972, 2.92095, 36.87081], [2.92121, 2.92095, 45.136421], [2.920984, 9.4e-05, 26.53335], [2.920986, 9.4e-05, 34.805131], [2.921166, 9.4e-05, 43.067883], [5.841974, 2.921093, 26.533228], [5.841959, 2.921093, 34.805131], [5.842161, 2.921093, 43.067889], [2.920985, 5.841808, 22.394532], [2.920964, 5.841808, 30.670764], [2.920958, 5.841808, 38.936489], [2.921188, 5.841808, 47.199524], [-3.7e-05, 2.920808, 30.670763], [-1.4e-05, 2.920808, 38.936489], [0.000199, 2.920807, 47.199543]]}}, "run_times": ["r²SCAN relaxation of a strained layer in the DFT code, 4 runs (20 atoms): 31 to 87 s each on 16 vCPUs (AMD EPYC, Intel Xeon).", "r²SCAN bands and permittivity of a strained layer in the DFT code, 2 runs (20 atoms): 57 to 239 s each on 16 vCPUs (AMD EPYC, Intel Xeon).", "r²SCAN, HSE06, dielectric-dependent hybrid and spin–orbit levels of a strained layer in the DFT code, 2 runs (20 atoms): 113 to 299 s each on 16 vCPUs (AMD EPYC, Intel Xeon).", "r²SCAN relaxation of the superlattice (120 atoms): 274 s on 16 vCPUs (Intel Xeon)."]}